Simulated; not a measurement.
{"formula": "Ti2FeCu", "space_group": "P4/mmm", "property": "relaxed structure and formation energy", "method": {"name": "r²SCAN", "program": "dft", "known_error": "On magnetic metals in our tests, it missed measured formation enthalpies by 0.08 eV per atom and volumes by 2% on average. Its competing phases and elements may have used any of our builds. Put on one zero, their energies agreed within 0.13 meV per atom in nine of ten, but about one magnetic run in fifty ended in another state."}, "notes": ["A learned potential took the relaxation's first steps, and DFT finished it. No distortion of lower symmetry was looked for, except any that an order of spins or orbitals brings, so the crystal may be unstable against one.", "The hull is built from a list of measured and predicted phases of these elements, in the same method. Most of those were relaxed by a learned potential and then loosely by DFT, which in a few left the potential's cell as it was.", "In our tests the cohesive energies of 22 transition metals missed by 0.4 eV per atom on average, and a compound carries its elements' errors in proportion.", "The states at the Fermi level are averaged over about 0.1 eV.", "The formation energy is relative to ω-Ti (lower in r²SCAN than its usual form), ferromagnetic bcc Fe and fcc Cu.", "Our list of phases has no other structure of this formula, so none was compared.", "r²SCAN puts the magnetic metals Cr, Fe and Co too low in energy beside many of their compounds, so one that has been made can seem unstable, most of all where that element is among its competing phases. In our tests, the formation energies of CoSb, Co₂P, Zr₂Co, HfCo₂, FeGe, FeSi and Cr₃Si lay about 0.1 to 0.2 eV per atom above measured ones, but those of Pt's alloys with Cr or Fe (CrPt₃, FePt, FePt₃ and Fe₃Pt) lay about as far below.", "r²SCAN can give a metal moments that are too large, or that the real one lacks, and can choose the wrong order."], "structure": {"cell": {"a": 3.046, "c": 5.992}, "sites": [["Ti", "2g", 0, 0, 0.2392], ["Fe", "1c", 0.5, 0.5, 0], ["Cu", "1d", 0.5, 0.5, 0.5]], "relaxed_in": "r²SCAN", "before_relaxation": {"source": "a calculated one from the Materials Project", "space_group": "P4/mmm", "cell": {"a": 2.956, "c": 6.278}, "sites": [["Ti", "2g", 0, 0, 0.2363], ["Fe", "1c", 0.5, 0.5, 0], ["Cu", "1d", 0.5, 0.5, 0.5]]}}, "values": {"formation_energy_eV_per_atom": -0.155, "energy_above_hull_meV_per_atom": 30, "cohesive_energy_eV_per_atom": 4.64, "band_gap_eV": 0.0, "states_at_fermi_level_per_eV_per_atom": 0.78, "unenhanced_sommerfeld_coefficient_mJ_per_K2_per_mol_of_atoms": 1.83, "density_g_per_cm3": 6.43, "volume_Å3_per_atom": 13.89, "magnetic_order": "ferrimagnetic", "kind_of_order_is_decided_in_this_method": true, "net_moment_μB_per_formula_unit": 0.25, "dimensions_of_bonding": 3, "is_polar": false, "nearest_neighbours_Å": {"Ti–Fe": 2.59, "Ti–Cu": 2.66}, "neighbours": {"Ti": "4 Fe at 2.59 Å, 4 Cu at 2.66 Å and 6 Ti (1 at 2.87, 4 at 3.05 and 1 at 3.13 Å)", "Fe": "8 Ti at 2.59 Å, 2 Cu at 3.00 Å and 4 Fe at 3.05 Å", "Cu": "8 Ti at 2.66 Å, 2 Fe at 3.00 Å and 4 Cu at 3.05 Å"}, "lowest_mixture_of_other_formulas": [{"formula": "TiCu", "space_group": "P4/nmm", "share_of_atoms": 0.5, "formation_energy_eV_per_atom": -0.143, "structure_is_from": "the Materials Project"}, {"formula": "TiFe", "space_group": "Pm-3m", "share_of_atoms": 0.5, "formation_energy_eV_per_atom": -0.228, "structure_is_from": "the Materials Project"}], "energy_above_that_mixture_meV_per_atom": 30}, "run_times": {"relaxation_and_ground_state": ["The learned potential PET-OMat, first guess at the structure, which DFT may not use (4 atoms): 10 s on 4 vCPUs (AMD EPYC).", "r²SCAN single point, 3 runs (4 atoms, spin-polarised): from 7 s (192 k-points) to 27 s (486 k-points, light settings) on 4 vCPUs (Intel Xeon), summing to 47 s.", "r²SCAN relaxation, 2 runs (4 atoms, 648 k-points, 6 steps): 15 s (spin-polarised) and 15 s on 4 vCPUs (Intel Xeon).", "r²SCAN relaxation, 2 runs (4 atoms, 3,872 k-points, 5 steps): 13 s and 20 s (spin-polarised) on 16 vCPUs (Intel Xeon).", "r²SCAN single point, 18 runs (light settings): from 4 s (4 atoms, 512 k-points) to 40 s (8 atoms, 256 k-points, spin-polarised) on 4 vCPUs (Intel Xeon), summing to 4.7 min.", "r²SCAN relaxation, 2 runs (8 atoms, 400 k-points, spin-polarised): 97 s (7 steps) and 1.8 min (9 steps) on 16 vCPUs (Intel Xeon).", "r²SCAN single point with band energies (4 atoms, 3,872 k-points, bands at 337 k-points, spin-polarised): 15 s on 16 vCPUs (Intel Xeon).", "Together these used 91 vCPU-minutes."]}}